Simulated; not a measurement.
{"formula": "Mg2Ir5InB2", "space_group": "P4/mbm", "property": "plasma frequency and Fermi velocity", "method": {"name": "r²SCAN", "program": "The DFT code and BoltzTraP2 26.3.1", "known_error": "In our tests on 28 metals, its plasma frequencies missed the measured ones by 13% in the median and were mostly too high, most of all in the magnets Fe and FeSn, at 1.7 and 2.6 times the measured."}, "notes": ["BoltzTraP2 interpolated the bands from 1341 irreducible k-points. The sums over the Fermi surface are at 300 K, without spin–orbit coupling. The plasma frequency is Drude's, unscreened. All electrons are taken to have one mean free path λ, which isn't calculated. Correlations that make electrons heavier are left out."], "values": {"plasma_frequency_eV": 4.56, "rms_fermi_velocity_1e5_m_per_s": 6.49, "resistivity_times_mean_free_path_1e-16_ohm_m2": 16.4, "lowest_plasma_frequency_eV": 3.79, "highest_plasma_frequency_eV": 5.81, "resistivity_times_mean_free_path_along_best_axis_1e-16_ohm_m2": 10.3, "resistivity_times_mean_free_path_along_worst_axis_1e-16_ohm_m2": 23.4}, "structure": {"cell": {"a": 9.633, "c": 2.96}, "sites": [["Mg", "4g", 0.1775, 0.6775, 0], ["Ir", "2c", 0, 0.5, 0.5], ["Ir", "8j", 0.0713, 0.2241, 0.5], ["In", "2a", 0, 0, 0], ["B", "4g", 0.3776, 0.8776, 0]], "relaxed_in": "r²SCAN", "starting_structure": "a calculated one from the Alexandria database"}, "ground_state": {"method": "r²SCAN", "program": "dft", "energy_above_hull_meV_per_atom": 0, "magnetic_order": "none"}, "notes_on_the_results": {"notes": ["The plasma frequency is 3.79 eV in the ab plane and 5.81 along c, with a root mean square of 4.56. On their own k-mesh, these sums have 0.26 states per eV and atom at the Fermi level.", "The resistivity times λ is 23.4 × 10⁻¹⁶ Ω m² in the ab plane and 10.3 along c, with a harmonic mean of 16.4."]}, "run_times": {"this_property": ["r²SCAN single point with band energies, 10 runs (20 atoms, 144 k-points): from 20 s (bands at 42 k-points) to 96 s (bands at 320 k-points) on 16 vCPUs (Intel Xeon), summing to 10 min.", "BoltzTraP2, band interpolation and Boltzmann transport, 5 runs (20 atoms, 12 bands): from 4 s (42 irreducible k-points) to 19 s (1,341 irreducible k-points) on 4 vCPUs (Intel Xeon), summing to 45 s.", "Together these used 2.7 vCPU-hours."]}}